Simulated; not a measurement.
{"formula": "Cd2SiO4", "space_group": "Fddd", "property": "the elastic constants, and the bulk, shear and Young's moduli", "method": {"name": "small strains, starting from the crystal as relaxed in LAK", "program": "VASP 6.6.1", "run_in": "LAK", "as_run": ["VASP strained the relaxed crystal, in LAK."], "by_quantity": ["bulk modulus: LAK, Hill's mean"], "in_general": "The cell is strained slightly along each independent direction, its atoms are relaxed, and the elastic constants are read from the stresses, in the ground state's own method and magnetic order. The moduli are Hill's means for a dense polycrystal at 0 K. They say how a perfect crystal gives at first, and nothing of when it yields or breaks. Our DFT code, VASP or ABINIT gives the forces and stresses, and our own scripts fit the constants to them. Outside our DFT code they also relax the atoms, and they correct VASP's stress for its cutoff."}, "notes": ["VASP strained the relaxed crystal, in LAK."], "values": {"bulk_modulus_in_GPa": 127, "shear_modulus_in_GPa": 44, "Young's_modulus_in_GPa": 119}, "structure": {"origin_choice": 2, "cell": {"a": 6.068, "b": 9.919, "c": 11.98}, "sites": [["Cd", "16f", 0.125, 0.4405, 0.125], ["Si", "8a", 0.125, 0.125, 0.125], ["O", "32h", 0.03, 0.2722, 0.4479]], "relaxed_in": "LAK", "starting_structure": "a calculated one from the Materials Project"}, "notes_on_the_results": {"notes": ["Elastic constants in GPa (atoms relaxed under strains of about 1%, x along a and y in the plane of a and b): C₁₁ = 194, C₁₂ = 70.3, C₁₃ = 133, C₂₂ = 160, C₂₃ = 83.3, C₃₃ = 280, C₄₄ = 22.8, C₅₅ = 58.3, C₆₆ = 42.6.", "A polycrystal, by Hill's mean: bulk modulus 127 GPa, shear modulus 44.5 GPa, Young's modulus 119 GPa, Poisson's ratio 0.34."]}, "run_times": {"this_calculation": ["The learned potential PET-OMat, finite-difference Hessian to precondition DFT's relaxation, 7 runs (14 atoms): 10 to 13 s each on 4 vCPUs (AMD EPYC), summing to 83 s.", "VASP, LAK relaxation in a fixed cell for the elastic constants, 7 runs (14 atoms, 5×5×5 k-mesh): from 2.7 min (2 steps) to 8.5 min (4 steps) on 16 vCPUs, summing to 42 min.", "Together these used 11 vCPU-hours."]}}